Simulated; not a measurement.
{"property": "hyperfine couplings of a paramagnetic defect, as ESR and ENDOR would see them", "host": "bixbyite In₂O₃", "formula": "In2O3", "defect": "N on a site of O next to a vacancy of In", "symbol": "N_O–v_In", "charge": 1, "spin_S": "1/2", "lies_on": "site 2 of In's 2 kinds (6 O at a mean 2.19 Å in the crystal)", "method": "Every coupling is calculated by DFT, and not measured, in the plane-wave PAW program VASP 6.6.1 (a patched build), with the tensors as in Szász, Hornos, Marsman and Gali (Phys. Rev. B 88, 075202). Each is under its method's name: the screened hybrid HSE06; DD-PBE0, an unscreened hybrid with a share of 1/ε∞ = 0.232 of exact exchange (with ε∞ from r²SCAN in our DFT code); the meta-GGA r²SCAN; or the GGA PBEsol. With less exact exchange a trapped carrier tends to spread further. The cell has 160 sites, on r²SCAN's lattice from our DFT code, with one mean-value k-point, a cutoff of 400 eV and the PAW files In_d, N and O. The starting structure and the spin came from an earlier search over sites, shapes and spins, in r²SCAN and HSE06 in our DFT code. HSE06 relaxed it at that spin, aiming at forces under 0.05 eV/Å. Each method was then made self-consistent at that one structure and spin, from HSE06's orbitals. To show the one k-point's error, which is probably smaller in the hybrids, PBEsol was also run on a 2×2×2 Monkhorst–Pack mesh. The contact term includes VASP's perturbative term for the core's polarisation at N and O, which VASP finds with a GGA's potential in every method. It leaves out the frozen core's polarisation at In. The calculation is scalar-relativistic, with no spin–orbit coupling, and so has no g shift and no orbital term. It has no vibrations either. Nuclear spins, moments and abundances are from EasySpin's table, after Stone (IAEA INDC(NDS)-0658 and 0650).", "lab_check": "For nuclei other than transition-metal guests' own, the method passed its check against 73 measured couplings of 45 centres: HSE06's median error in a coupling's size was 7%, with 65 within 30%. DD-PBE0's was 7%, r²SCAN's 10% and PBEsol's 19%. HSE06's median error in 16 measured quadrupole couplings' sizes was 8%, and 58 of 71 centres had the point group of their source's model. Signs weren't checked, and many of the measured values were read from abstracts or from others' tables. Another 8 measured centres have no finished calculation.", "known_error": "In tests in HSE06 on a few centres, the largest coupling of the atom with the most spin changed by up to 7% in a cell twice as large (5 centres, in SiC, AlN, Si₃N₄ and HfO₂), by up to 3% with a higher cutoff and finer grids (9 centres), and by under 1% when relaxed further (10). In the first two of those tests, weaker couplings changed by up to 11% and 6%. All of those were at the Γ point. For five more centres in smaller cells of InGaZnO₄, In₂O₃ and ZnO, three of them at a mean-value point, the higher cutoff and finer grids changed none by over 4%. In narrower gaps the spin reaches further, and the errors are larger: for Se⁺ in Si, in PBEsol, 512 sites on a mesh changed the nearest Si's coupling by about 20%, and a weaker one by over a factor of two. Each PAW file was tested on a few small radicals or free ions, against all-electron X2C in PySCF in the same functional, with the coupling's operator by our own code. Each isotope below has VASP's error in a for the worst test with s-like spin, and for the worst with pure p or d spin, whose a comes from polarisation alone, where there was such a test. Those errors are percentages of the all-electron HSE06 value, and a positive one lies on the side away from zero. With p or d spin, much of r²SCAN's and PBEsol's difference from HSE06 in a is this error in the core's treatment, so b and the atoms' spins compare the functionals more fairly. The field gradients weren't tested in that way. Quadrupole couplings of B, Zn, Ga, Ge and In may be somewhat off. Searching 61 defects again, with three times the random moves, found a lower state at 7 of their 183 stable charges (4%).", "definitions": "Couplings are for H = S·A·I, with the state's whole spin S, and include the sign of the isotope's magnetic moment. The isotropic part a is the contact term. The axial part b is half of the dipolar principal value of largest size, so an axial tensor has a + 2b along its axis and a − b across it. At g = 2, 28.0 MHz splits a line by 1 mT. Vzz is the electric field gradient's principal value of largest size, and η is |Vxx − Vyy|/|Vzz|. In the methods other than HSE06, b and Vzz are from the principal values whose axes lie nearest to HSE06's. An atom's spin is the net spin, in electrons, of all the space that is nearer to it than to any other atom, so a vacancy's is shared among its neighbours. The parts by angular momentum are those within its PAW sphere, which misses much of a diffuse orbital and can take in some of a neighbour's. Places are in Å from the defect's middle. They and the axes are in the Cartesian frame of the primitive cell below. A small v is a vacancy.", "notes": ["In the search this charge was never the lowest, at any Fermi level in the gap, so it would be seen only out of equilibrium, as after light or irradiation.", "In PBEsol on the mesh a level is partly filled, or a filled one lies above an empty one, so there the state isn't a gapped ground state at this spin."], "structure_in_HSE06": {"in_words": "One N lies between the sites, with 2 O at 1.36 to 1.37 Å. A 6-fold site of In is empty, 1.09 Å from the N. A 4-fold site of O is empty, 2.33 Å from the N. The two empty sites are 2.21 Å apart.", "atoms_as_element_x_y_z_spin": ["N 0.18 -0.30 0.90 0.71", "O -0.22 -1.43 1.55 0.12", "O 1.26 0.26 1.53 0.12", "In -2.40 1.95 0.39 0.00", "O 2.06 0.69 -1.36 0.00", "In -1.96 -0.45 -2.34 0.00", "In 0.76 1.91 -2.40 0.00", "O -0.98 -1.93 -1.36 0.00", "O 2.05 -2.38 -0.99 0.00", "O -3.25 0.47 -0.88 0.00", "O -0.40 0.49 -3.49 0.00", "O -0.76 2.80 1.31 0.00", "In 0.54 1.93 2.86 0.01", "In -2.01 -0.94 2.91 0.01"]}, "spin_on_all_atoms_by_element": {"HSE06": {"In": 0.03, "N": 0.71, "O": 0.26}, "DD-PBE0": {"In": 0.03, "N": 0.71, "O": 0.27}, "r²SCAN": {"In": 0.03, "N": 0.7, "O": 0.27}, "PBEsol": {"In": 0.08, "N": 0.58, "O": 0.34}, "PBEsol on the mesh": {"In": 0.12, "N": 0.52, "O": 0.36}}, "isotopes": {"¹⁴N": {"I": "1", "γ/2π_MHz/T": 3.078, "Q_barn": 0.02044, "natural_abundance_percent": 99.632, "tests_on_radicals": {"with s-like spin": {"all_electron_a_in_HSE06_MHz": 127, "VASP's_error_percent": {"HSE06": 2, "r²SCAN": 13, "PBEsol": 5}}, "with pure p spin": {"all_electron_a_in_HSE06_MHz": 26.2, "VASP's_error_percent": {"HSE06": 6, "r²SCAN": 67, "PBEsol": 22}}, "VASP's_error_in_b_in_HSE06_percent": 3}}, "¹¹⁵In": {"I": "9/2", "γ/2π_MHz/T": 9.386, "Q_barn": 0.77, "natural_abundance_percent": 95.71, "tests_on_radicals": {"with s-like spin": {"all_electron_a_in_HSE06_MHz": 3007, "VASP's_error_percent": {"HSE06": -3, "r²SCAN": 0, "PBEsol": 1}}, "with pure p spin": {"all_electron_a_in_HSE06_MHz": -489, "VASP's_error_percent": {"HSE06": -3, "r²SCAN": 2, "PBEsol": -2}}, "VASP's_error_in_b_in_HSE06_percent": 0}}, "¹⁷O": {"I": "5/2", "γ/2π_MHz/T": -5.774, "Q_barn": -0.0256, "natural_abundance_percent": 0.038, "tests_on_radicals": {"with s-like spin": {"all_electron_a_in_HSE06_MHz": -275, "VASP's_error_percent": {"HSE06": 3, "r²SCAN": 15, "PBEsol": 6}}, "with pure p spin": {"all_electron_a_in_HSE06_MHz": -58.8, "VASP's_error_percent": {"HSE06": 5, "r²SCAN": 69, "PBEsol": 19}}, "VASP's_error_in_b_in_HSE06_percent": 2}}}, "about_the_shells": "No symmetry was imposed on the runs. The approximate point group has those of the crystal's operations that keep the nearby atoms within 0.07 Å (0.2 Å in a flexible network, if its bonds match), and the main spins and their couplings within 15%, in HSE06 or on a mesh if one was run. Spins and tensors are averaged over it, since the supercell and its k-point often have less symmetry than the defect. Where they split like nuclei by more than that, the group found is too low. A shell is the nuclei of one element that lie about as far from the defect's middle and whose principal values match within about 5% of the largest, by symmetry or by chance. Its values are their mean, and its place, neighbours and axis are those of one of them. Only the defect's own atoms, those with the most spin and the most strongly coupled are given, and none that lies nearly as close to the defect's image in the next cell. The values are for one frozen structure, whose spin can be gathered on fewer atoms than ESR finds. A real centre that hops or tunnels between like distortions shows their average, and one on another of the host's sites may differ.", "approximate_point_group": "C1", "shells": [{"nucleus": "¹⁴N", "count": 1, "role": "the defect's own and the one with the most spin in HSE06", "place_Å": "0.18 -0.30 0.90", "neighbours": "2 O at 1.36 to 1.37 Å", "spin_on_each_atom": {"HSE06": 0.711, "DD-PBE0": 0.709, "r²SCAN": 0.698, "PBEsol": 0.583, "PBEsol on the mesh": 0.519}, "spin_in_its_sphere_in_HSE06": {"s": 0.025, "p": 0.513}, "isotropic_a_MHz": {"HSE06": 46.9, "DD-PBE0": 45.5, "r²SCAN": 67.2, "PBEsol": 28.8, "PBEsol on the mesh": 24.3}, "core's_part_of_a_in_HSE06_MHz": -42.5, "axial_b_MHz": {"HSE06": 43.2, "DD-PBE0": 43.1, "r²SCAN": 43.6, "PBEsol": 34.5, "PBEsol on the mesh": 30.8}, "principal_values_in_HSE06_MHz": [133, 4.6, 2.82], "axis_of_b_in_HSE06": "-0.59 0.52 0.63", "quadrupole_coupling_eQVzz/h_MHz": {"HSE06": 5.12, "DD-PBE0": 5.11, "r²SCAN": 5.06, "PBEsol": 4.61, "PBEsol on the mesh": 4.34}, "η_in_HSE06": 0.42}, {"nucleus": "¹¹⁵In", "count": 1, "caution": "Some of these results are doubtful; see the notes after them.", "place_Å": "0.54 1.93 2.86", "from_the_nearest_atom_with_the_most_spin_Å": 3.0, "neighbours": "6 O at 2.14 to 2.25 Å", "spin_on_each_atom": {"HSE06": 0.009, "DD-PBE0": 0.009, "r²SCAN": 0.01, "PBEsol": 0.009, "PBEsol on the mesh": 0.011}, "spin_in_its_sphere_in_HSE06": {"s": 0.005, "p": 0.004, "d": 0.002}, "isotropic_a_MHz": {"HSE06": 151, "DD-PBE0": 154, "r²SCAN": 188, "PBEsol": 120, "PBEsol on the mesh": 200}, "axial_b_MHz": {"HSE06": 5.98, "DD-PBE0": 6.08, "r²SCAN": 6.26, "PBEsol": 6.65, "PBEsol on the mesh": 5.65}, "principal_values_in_HSE06_MHz": [163, 145, 145], "axis_of_b_in_HSE06": "-0.42 0.76 0.49", "quadrupole_coupling_eQVzz/h_MHz": {"HSE06": 152, "DD-PBE0": 152, "r²SCAN": 144, "PBEsol": 151, "PBEsol on the mesh": 153}, "η_in_HSE06": 0.3, "notes_on_the_results": {"caution": ["Between the one k-point and the mesh, PBEsol differs by over a third in this shell's largest hyperfine coupling, so every method is rough there."]}}, {"nucleus": "¹¹⁵In", "count": 1, "place_Å": "-2.01 -0.94 2.91", "from_the_nearest_atom_with_the_most_spin_Å": 3.04, "neighbours": "6 O at 2.12 to 2.30 Å", "spin_on_each_atom": {"HSE06": 0.008, "DD-PBE0": 0.008, "r²SCAN": 0.009, "PBEsol": 0.009, "PBEsol on the mesh": 0.009}, "spin_in_its_sphere_in_HSE06": {"s": 0.004, "p": 0.004, "d": 0.002}, "isotropic_a_MHz": {"HSE06": 124, "DD-PBE0": 126, "r²SCAN": 156, "PBEsol": 118, "PBEsol on the mesh": 159}, "axial_b_MHz": {"HSE06": 5.58, "DD-PBE0": 5.68, "r²SCAN": 5.88, "PBEsol": 6.29, "PBEsol on the mesh": 5.34}, "principal_values_in_HSE06_MHz": [135, 118, 118], "axis_of_b_in_HSE06": "0.81 -0.34 -0.48", "quadrupole_coupling_eQVzz/h_MHz": {"HSE06": 189, "DD-PBE0": 189, "r²SCAN": 182, "PBEsol": 192, "PBEsol on the mesh": 199}, "η_in_HSE06": 0.51}, {"nucleus": "¹⁷O", "count": 2, "place_Å": "-0.22 -1.43 1.55", "from_the_nearest_atom_with_the_most_spin_Å": 1.36, "neighbours": "1 N at 1.36 Å and 2 In at 2.30 to 2.33 Å", "spin_on_each_atom": {"HSE06": 0.117, "DD-PBE0": 0.118, "r²SCAN": 0.119, "PBEsol": 0.116, "PBEsol on the mesh": 0.101}, "spin_in_its_sphere_in_HSE06": {"s": 0.002, "p": 0.083}, "isotropic_a_MHz": {"HSE06": -13.9, "DD-PBE0": -13.3, "r²SCAN": -23.4, "PBEsol": -4.93, "PBEsol on the mesh": -5.87}, "core's_part_of_a_in_HSE06_MHz": 15.7, "axial_b_MHz": {"HSE06": -21.6, "DD-PBE0": -21.6, "r²SCAN": -21.2, "PBEsol": -19.7, "PBEsol on the mesh": -17.1}, "principal_values_in_HSE06_MHz": [-57.1, 9.2, 6.28], "axis_of_b_in_HSE06": "-0.57 0.50 0.65", "quadrupole_coupling_eQVzz/h_MHz": {"HSE06": -11.1, "DD-PBE0": -11.1, "r²SCAN": -10.9, "PBEsol": -10.2, "PBEsol on the mesh": -10.1}, "η_in_HSE06": 0.43}, {"nucleus": "¹¹⁵In", "count": 1, "place_Å": "0.63 -3.17 2.84", "from_the_nearest_atom_with_the_most_spin_Å": 3.49, "neighbours": "6 O at 2.15 to 2.33 Å", "spin_on_each_atom": {"HSE06": 0.003, "DD-PBE0": 0.003, "r²SCAN": 0.003, "PBEsol": 0.004, "PBEsol on the mesh": 0.004}, "spin_in_its_sphere_in_HSE06": {"s": 0.001, "p": 0.001, "d": 0.001}, "isotropic_a_MHz": {"HSE06": 18.7, "DD-PBE0": 19.3, "r²SCAN": 22.3, "PBEsol": 58.5, "PBEsol on the mesh": 61.9}, "axial_b_MHz": {"HSE06": 1.9, "DD-PBE0": 1.93, "r²SCAN": 2.03, "PBEsol": 2.03, "PBEsol on the mesh": 1.84}, "principal_values_in_HSE06_MHz": [22.5, 16.8, 16.7], "axis_of_b_in_HSE06": "0.06 -0.51 0.86", "quadrupole_coupling_eQVzz/h_MHz": {"HSE06": 191, "DD-PBE0": 191, "r²SCAN": 181, "PBEsol": 186, "PBEsol on the mesh": 189}, "η_in_HSE06": 0.51}, {"nucleus": "¹¹⁵In", "count": 1, "place_Å": "3.14 -0.35 2.86", "from_the_nearest_atom_with_the_most_spin_Å": 3.55, "neighbours": "6 O at 2.11 to 2.39 Å", "spin_on_each_atom": {"HSE06": 0.002, "DD-PBE0": 0.002, "r²SCAN": 0.003, "PBEsol": 0.004, "PBEsol on the mesh": 0.004}, "spin_in_its_sphere_in_HSE06": {"s": 0.001, "p": 0.001}, "isotropic_a_MHz": {"HSE06": 14.7, "DD-PBE0": 15.2, "r²SCAN": 18.2, "PBEsol": 64.1, "PBEsol on the mesh": 53.8}, "axial_b_MHz": {"HSE06": 1.47, "DD-PBE0": 1.5, "r²SCAN": 1.58, "PBEsol": 1.63, "PBEsol on the mesh": 1.42}, "principal_values_in_HSE06_MHz": [17.6, 13.2, 13.2], "axis_of_b_in_HSE06": "0.56 0.02 0.83", "quadrupole_coupling_eQVzz/h_MHz": {"HSE06": 269, "DD-PBE0": 268, "r²SCAN": 258, "PBEsol": 264, "PBEsol on the mesh": 268}, "η_in_HSE06": 0.36}, {"nucleus": "¹¹⁵In", "count": 1, "place_Å": "-1.62 -3.14 0.21", "from_the_nearest_atom_with_the_most_spin_Å": 3.43, "neighbours": "5 O at 2.08 to 2.22 Å", "spin_on_each_atom": {"HSE06": 0.002, "DD-PBE0": 0.002, "r²SCAN": 0.002, "PBEsol": 0.005, "PBEsol on the mesh": 0.005}, "spin_in_its_sphere_in_HSE06": {"p": 0.001}, "isotropic_a_MHz": {"HSE06": 12.9, "DD-PBE0": 13.4, "r²SCAN": 20.7, "PBEsol": 68.3, "PBEsol on the mesh": 71.2}, "axial_b_MHz": {"HSE06": 1.2, "DD-PBE0": 1.23, "r²SCAN": 1.33, "PBEsol": 1.76, "PBEsol on the mesh": 1.4}, "principal_values_in_HSE06_MHz": [15.3, 11.8, 11.7], "axis_of_b_in_HSE06": "0.76 0.53 0.39", "quadrupole_coupling_eQVzz/h_MHz": {"HSE06": 145, "DD-PBE0": 145, "r²SCAN": 137, "PBEsol": 136, "PBEsol on the mesh": 139}, "η_in_HSE06": 0.93}, {"nucleus": "¹¹⁵In", "count": 1, "place_Å": "2.75 1.89 0.20", "from_the_nearest_atom_with_the_most_spin_Å": 3.45, "neighbours": "5 O at 2.09 to 2.24 Å", "spin_on_each_atom": {"HSE06": 0.001, "DD-PBE0": 0.001, "r²SCAN": 0.001, "PBEsol": 0.004, "PBEsol on the mesh": 0.003}, "isotropic_a_MHz": {"HSE06": 6.4, "DD-PBE0": 6.74, "r²SCAN": 11.4, "PBEsol": 60.4, "PBEsol on the mesh": 58.5}, "axial_b_MHz": {"HSE06": 0.91, "DD-PBE0": 0.93, "r²SCAN": 0.98, "PBEsol": 1.39, "PBEsol on the mesh": 1.01}, "principal_values_in_HSE06_MHz": [8.23, 5.57, 5.4], "axis_of_b_in_HSE06": "0.51 0.78 -0.37", "quadrupole_coupling_eQVzz/h_MHz": {"HSE06": -152, "DD-PBE0": -151, "r²SCAN": -143, "PBEsol": -144, "PBEsol on the mesh": -144}, "η_in_HSE06": 0.81}], "agreement_between_methods": {"about": "Each is against HSE06. The overlap is 1 − Σ|s − s′|/Σ(|s| + |s′|) over all atoms, and is 1 where their spins are the same. The counts and the mean are over the shells above that have a principal value of 5 MHz or more in HSE06, and the mean is of the changes' sizes, in the principal value whose axis lies nearest to that of HSE06's largest. DD-PBE0 has nearly HSE06's share of exact exchange in this host, so their agreement is little test.", "DD-PBE0": {"overlap_of_the_atoms'_spins": 1.0, "shells_with_the_same_sign_of_a": "8 of 8", "same_strongest_shell": true, "mean_change_in_the_largest_principal_value_percent": 3}, "r²SCAN": {"overlap_of_the_atoms'_spins": 0.99, "shells_with_the_same_sign_of_a": "8 of 8", "same_strongest_shell": true, "mean_change_in_the_largest_principal_value_percent": 29}, "PBEsol": {"overlap_of_the_atoms'_spins": 0.87, "shells_with_the_same_sign_of_a": "8 of 8", "same_strongest_shell": true, "mean_change_in_the_largest_principal_value_percent": 196}}, "host_crystal": {"space_group": "Ia-3", "primitive_cell_Å": ["5.0785 5.0785 5.0785", "5.0785 -5.0785 -5.0785", "-5.0785 5.0785 -5.0785"], "supercell_matrix": [[-1, 1, 0], [-1, -1, -2], [-1, -2, -1]], "nearest_image_Å": 14.4}, "run_times": ["a rough start in PBEsol or PBEsol+U, an HSE06 relaxation, and the couplings in HSE06 and then in the three other methods, and in PBEsol on a mesh, in VASP (159 atoms): 14,000 s on 32 vCPUs (AMD EPYC)."]}